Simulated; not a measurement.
{"formula": "C12H24Cl2CuN4O18Sr2", "space_group": "P-1", "property": "electric field gradients and quadrupole couplings", "method": {"name": "r²SCAN+rVV10", "program": "dft", "known_error": "In our tests on 74 crystals, none a known magnet or with a U, 83 quadrupole couplings lay typically 10% from the measured ones, but small ones can be far off, and in four salts with nearly degenerate d orbitals Fe's Mössbauer splittings were mostly 1.6 to 3 times too large."}, "notes": ["The gradients are for atoms at rest. Vzz is the tensor's principal value of largest size. A coupling is the size of eQVzz/h, for the isotope's tabulated quadrupole moment Q (Stone, IAEA, INDC(NDS)-0833, 2021). A site's number counts its element's sites in the structure's order.", "The gradients are those of the magnetic state, whose order, uneven filling of the orbitals or slight distortion can give a site a gradient or an asymmetry that the structure's symmetry forbids. Where it makes a site's atoms differ, the largest is given. An NQR line leaves out the hyperfine field of that order, which would split it.", "Our tests had no ²H, and no ¹⁴N in a molecule. Where water or a CH₃, NH₃ or NH₄ group turns, a measured coupling is an average, and can be far smaller.", "The remaining notes are on the crystal's structure and ground state.", "r²SCAN binds monovalent Cu in oxides too weakly against divalent Cu and the metal, by about 0.1 eV for each Cu atom in our test against measurement. So it makes Cu₂O unstable against CuO and Cu, though the real one is stable. r²SCAN binds monovalent Cu in halides too weakly against divalent Cu and the metal, by 0.3 to 0.5 eV for each Cu atom in our tests against measurement. So it makes the real CuCl, CuBr and CuI unstable, and halides with less Cu too stable.", "Without a U, the gap in r²SCAN+rVV10 of a compound with moments on an open d shell can be several times too narrow.", "r²SCAN+rVV10 can choose the wrong magnetic order, or give one to a crystal that really has none."], "caution": "Some of these results are doubtful; see the notes after them.", "values": {"sites": {"Sr": {"Vzz_1e21_V_per_m2": -4.19, "asymmetry": 0.55, "isotope": "87Sr", "quadrupole_coupling_size_MHz": 30.9, "highest_NQR_line_MHz": 5.02}, "Cu": {"Vzz_1e21_V_per_m2": -13.0, "asymmetry": 0.2, "Vzz_axis": "at 89° to its shortest bond (to O)", "isotope": "63Cu", "quadrupole_coupling_size_MHz": 69.3, "highest_NQR_line_MHz": 34.9}, "C1": {"Vzz_1e21_V_per_m2": 3.36, "asymmetry": 0.39}, "C2": {"Vzz_1e21_V_per_m2": -2.0, "asymmetry": 0.86}, "C3": {"Vzz_1e21_V_per_m2": 3.64, "asymmetry": 0.08}, "C4": {"Vzz_1e21_V_per_m2": 3.18, "asymmetry": 0.52}, "C5": {"Vzz_1e21_V_per_m2": 3.05, "asymmetry": 0.92}, "C6": {"Vzz_1e21_V_per_m2": 3.73, "asymmetry": 0.58}, "O1": {"Vzz_1e21_V_per_m2": -13.8, "asymmetry": 0.32, "isotope": "17O", "quadrupole_coupling_size_MHz": 8.56, "highest_NQR_line_MHz": 2.52}, "O2": {"Vzz_1e21_V_per_m2": -14.2, "asymmetry": 0.78, "isotope": "17O", "quadrupole_coupling_size_MHz": 8.8, "highest_NQR_line_MHz": 2.41}, "O3": {"Vzz_1e21_V_per_m2": -12.4, "asymmetry": 0.89, "isotope": "17O", "quadrupole_coupling_size_MHz": 7.68, "highest_NQR_line_MHz": 2.07}, "O4": {"Vzz_1e21_V_per_m2": 10.1, "asymmetry": 0.66, "isotope": "17O", "quadrupole_coupling_size_MHz": 6.28, "highest_NQR_line_MHz": 1.76}, "O5": {"Vzz_1e21_V_per_m2": -13.7, "asymmetry": 0.84, "isotope": "17O", "quadrupole_coupling_size_MHz": 8.45, "highest_NQR_line_MHz": 2.29}, "O6": {"Vzz_1e21_V_per_m2": -11.8, "asymmetry": 0.55, "isotope": "17O", "quadrupole_coupling_size_MHz": 7.29, "highest_NQR_line_MHz": 2.08}, "O7": {"Vzz_1e21_V_per_m2": -11.7, "asymmetry": 0.6, "isotope": "17O", "quadrupole_coupling_size_MHz": 7.23, "highest_NQR_line_MHz": 2.04}, "O8": {"Vzz_1e21_V_per_m2": -13.7, "asymmetry": 0.77, "isotope": "17O", "quadrupole_coupling_size_MHz": 8.47, "highest_NQR_line_MHz": 2.33}, "O9": {"Vzz_1e21_V_per_m2": -14.3, "asymmetry": 0.83, "isotope": "17O", "quadrupole_coupling_size_MHz": 8.86, "highest_NQR_line_MHz": 2.41}, "N1": {"Vzz_1e21_V_per_m2": -6.44, "asymmetry": 0.42, "isotope": "14N", "quadrupole_coupling_size_MHz": 3.18, "highest_NQR_line_MHz": 2.72}, "N2": {"Vzz_1e21_V_per_m2": -9.65, "asymmetry": 0.34, "isotope": "14N", "quadrupole_coupling_size_MHz": 4.77, "highest_NQR_line_MHz": 3.98}, "H1": {"Vzz_1e21_V_per_m2": 3.69, "asymmetry": 0.13, "isotope": "2H", "quadrupole_coupling_size_MHz": 0.255, "highest_NQR_line_MHz": 0.2}, "H2": {"Vzz_1e21_V_per_m2": 3.4, "asymmetry": 0.13, "isotope": "2H", "quadrupole_coupling_size_MHz": 0.235, "highest_NQR_line_MHz": 0.184}, "H3": {"Vzz_1e21_V_per_m2": 4.1, "asymmetry": 0.1, "isotope": "2H", "quadrupole_coupling_size_MHz": 0.283, "highest_NQR_line_MHz": 0.219}, "H4": {"Vzz_1e21_V_per_m2": 3.7, "asymmetry": 0.13, "isotope": "2H", "quadrupole_coupling_size_MHz": 0.256, "highest_NQR_line_MHz": 0.201}, "H5": {"Vzz_1e21_V_per_m2": 3.31, "asymmetry": 0.11, "isotope": "2H", "quadrupole_coupling_size_MHz": 0.229, "highest_NQR_line_MHz": 0.178}, "H6": {"Vzz_1e21_V_per_m2": 3.3, "asymmetry": 0.13, "isotope": "2H", "quadrupole_coupling_size_MHz": 0.228, "highest_NQR_line_MHz": 0.178}, "H7": {"Vzz_1e21_V_per_m2": 3.5, "asymmetry": 0.15, "isotope": "2H", "quadrupole_coupling_size_MHz": 0.242, "highest_NQR_line_MHz": 0.191}, "H8": {"Vzz_1e21_V_per_m2": 2.81, "asymmetry": 0.07, "isotope": "2H", "quadrupole_coupling_size_MHz": 0.194, "highest_NQR_line_MHz": 0.149}, "H9": {"Vzz_1e21_V_per_m2": 4.25, "asymmetry": 0.1, "isotope": "2H", "quadrupole_coupling_size_MHz": 0.294, "highest_NQR_line_MHz": 0.228}, "H10": {"Vzz_1e21_V_per_m2": 2.8, "asymmetry": 0.06, "isotope": "2H", "quadrupole_coupling_size_MHz": 0.193, "highest_NQR_line_MHz": 0.148}, "H11": {"Vzz_1e21_V_per_m2": 3.71, "asymmetry": 0.14, "isotope": "2H", "quadrupole_coupling_size_MHz": 0.256, "highest_NQR_line_MHz": 0.201}, "H12": {"Vzz_1e21_V_per_m2": 3.39, "asymmetry": 0.14, "isotope": "2H", "quadrupole_coupling_size_MHz": 0.234, "highest_NQR_line_MHz": 0.184}, "Cl": {"Vzz_1e21_V_per_m2": 2.28, "asymmetry": 0.56, "isotope": "35Cl", "quadrupole_coupling_size_MHz": 4.5, "highest_NQR_line_MHz": 2.37}}}, "structure": {"cell": {"a": 6.581, "b": 7.536, "c": 13.238, "alpha": 82.24, "beta": 80.1, "gamma": 80.64}, "sites": [["Sr", "2i", 0.2632, 0.1133, 0.4014], ["Cu", "1a", 0, 0, 0], ["C", "2i", 0.0108, 0.9443, 0.2091], ["C", "2i", 0.1594, 0.1537, 0.8064], ["C", "2i", 0.2761, 0.2347, 0.6146], ["C", "2i", 0.2828, 0.245, 0.7272], ["C", "2i", 0.3397, 0.2293, 0.9245], ["C", "2i", 0.4562, 0.3271, 0.8444], ["O", "2i", 0.034, 0.9651, 0.2974], ["O", "2i", 0.1146, 0.4431, 0.1244], ["O", "2i", 0.1352, 0.4247, 0.3248], ["O", "2i", 0.1234, 0.0009, 0.1255], ["O", "2i", 0.14, 0.8147, 0.5054], ["O", "2i", 0.1618, 0.3519, 0.5655], ["O", "2i", 0.398, 0.1057, 0.577], ["O", "2i", 0.4228, 0.0985, 0.2149], ["O", "2i", 0.406, 0.6969, 0.6462], ["N", "2i", 0.1889, 0.1483, 0.9046], ["N", "2i", 0.4267, 0.3369, 0.7469], ["H", "2i", -0.0022, 0.3931, 0.1081], ["H", "2i", 0.0229, 0.5054, 0.3612], ["H", "2i", 0.1137, 0.7227, 0.4667], ["H", "2i", 0.1559, 0.5281, 0.0649], ["H", "2i", 0.1228, 0.4445, 0.2512], ["H", "2i", 0.2374, 0.7546, 0.5522], ["H", "2i", 0.3182, 0.0785, 0.175], ["H", "2i", 0.3647, 0.2221, 1.0037], ["H", "2i", 0.3182, 0.741, 0.7066], ["H", "2i", 0.4262, 0.6002, 0.1393], ["H", "2i", 0.4898, 0.8225, 0.8312], ["H", "2i", 0.5497, 0.4313, 0.3317], ["Cl", "2i", 0.2614, 0.7022, 0.9339]], "relaxed_in": "r²SCAN+rVV10", "starting_structure": "a measured one from the Crystallography Open Database"}, "ground_state": {"method": "r²SCAN+rVV10", "program": "dft", "energy_above_hull_meV_per_atom": 131, "magnetic_order": "ferromagnetic", "kind_of_order_is_decided_in_this_method": false}, "notes_on_the_results": {"notes": ["By Löwdin's projections, Cu's d orbitals hold 9.29 electrons, and dxy + dx²−y² − (dxz + dyz)/2 − dz² is −0.59, with z along the axis of Vzz. These counts move charge from anions to cations, so they compare only between sites with like neighbours, and to about 0.03 electron. A positive imbalance makes Vzz more positive, but uneven p orbitals, which aren't counted, often outweigh it.", "Where the asymmetry is near 1, Vzz's sign and axis say little.", "The remaining notes are on the crystal's structure and ground state.", "Its volume ends 5% smaller than in the measured structure from which it began. The calculation leaves out thermal and zero-point expansion.", "The magnetic order is undecided, since the lowest states are too close to rank with confidence."]}, "run_times": {"this_property": ["r²SCAN+rVV10 single point with electric field gradients (63 atoms, 72 k-points, spin-polarised): 77 s on 16 vCPUs (AMD EPYC).", "r²SCAN+rVV10 single point (63 atoms, 72 k-points, spin-polarised): 2.5 min on 16 vCPUs (AMD EPYC).", "Together these used 60 vCPU-minutes."]}}